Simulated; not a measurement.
{"formula": "YSb3Te6", "space_group": "P2_1/m", "property": "Mössbauer parameters", "of": {"nucleus": "121Sb"}, "method": {"name": "r²SCAN+rVV10", "program": "dft", "known_error": "In our tests its isomer shifts missed 16 measured ones by 0.5 mm/s on average, and its quadrupole couplings missed 83 measured ones of various elements, three of them Sb's, by 10% in the median."}, "notes": ["The parameters are for atoms at rest. Velocities are for the γ ray of 37.13 keV. The coupling is eQVzz, for the ground level's tabulated quadrupole moment Q of −543 mb (Stone, IAEA, INDC(NDS)-0833, 2021). A site's number counts its element's sites in the structure's order.", "The isomer shift is against InSb, from the density at the nucleus by a straight line that is fitted to the measured shifts of 16 sites. In our tests that line put InSb itself at +0.47 mm/s, and not at zero. How well it ranks similar crystals hasn't been tested.", "Spin–orbit coupling is left out, which can move the gradients at and beside Sb and Te. In our tests it moved some heavy elements' by next to nothing, and Bi's in Bi₂Se₃ by over half.", "The remaining notes are on the crystal's structure and ground state.", "Without spin–orbit coupling, a narrow gap in r²SCAN+rVV10 of a compound of Sb, Te, Hg or Tl can be too wide as well as too narrow.", "With spin–orbit coupling a gap in r²SCAN+rVV10 is usually too narrow, so it needn't be nearer the real one than the gap without."], "caution": "The crystal's structure or ground state is in some doubt; see the notes after the results.", "values": {"sites": {"Sb1": {"isomer_shift_mm_per_s": -6.22, "quadrupole_coupling_mm_per_s": 1.39, "Vzz_1e21_V_per_m2": -3.16, "asymmetry": 0.22, "Vzz_axis": "at 68° to its shortest bond (to Te)"}, "Sb2": {"isomer_shift_mm_per_s": -5.48, "quadrupole_coupling_mm_per_s": 2.56, "Vzz_1e21_V_per_m2": -5.84, "asymmetry": 0.22, "Vzz_axis": "at 46° to its shortest bond (to Te)"}, "Sb3": {"isomer_shift_mm_per_s": -5.69, "quadrupole_coupling_mm_per_s": 5.2, "Vzz_1e21_V_per_m2": -11.9, "asymmetry": 0.28, "Vzz_axis": "along a"}}, "mean_isomer_shift_mm_per_s": -5.8}, "structure": {"cell": {"a": 12.932, "b": 4.229, "c": 12.899, "beta": 109.24}, "sites": [["Y", "2e", 0.1919, 0.25, 0.0413], ["Sb", "2e", 0.343, 0.25, 0.4481], ["Sb", "2e", 0.6037, 0.25, 0.1428], ["Sb", "2e", 0.9577, 0.25, 0.6964], ["Te", "2e", 0.1258, 0.25, 0.4742], ["Te", "2e", 0.2359, 0.25, 0.8026], ["Te", "2e", 0.5715, 0.25, 0.3904], ["Te", "2e", 0.6109, 0.25, 0.9227], ["Te", "2e", 0.7641, 0.25, 0.7572], ["Te", "2e", 0.9713, 0.25, 0.1053]], "relaxed_in": "r²SCAN+rVV10", "starting_structure": "a calculated one from the Alexandria database"}, "ground_state": {"method": "r²SCAN+rVV10", "program": "dft", "energy_above_hull_meV_per_atom": 33, "magnetic_order": "none"}, "notes_on_the_results": {"notes": ["By Löwdin's projections, Sb1's valence shell holds 1.93 s and 2.71 p electrons, of which the p orbital along the axis of Vzz holds 0.93 electrons, and the two across it 0.89 each on average; Sb2's valence shell holds 1.90 s and 2.76 p electrons, of which the p orbital along the axis of Vzz holds 0.96 electrons, and the two across it 0.90 each on average; Sb3's valence shell holds 1.91 s and 2.76 p electrons, of which the p orbital along the axis of Vzz holds 0.97 electrons, and the two across it 0.89 each on average. These counts move charge from anions to cations, so they compare only between sites with like neighbours, and to about 0.03 electron. In our tests an imbalance of under 0.2 electron followed the gradient poorly. In a few test crystals an s electron was worth about −19 mm/s of shift, and a p electron +1.", "The remaining notes are on the crystal's structure and ground state.", "The ground state's band edges weren't searched for again with spin–orbit coupling, so its gap with that may be too wide."]}, "run_times": {"this_property": ["r²SCAN+rVV10 single point with electric field gradients (20 atoms, 56 k-points): 22 s on 16 vCPUs (AMD EPYC).", "r²SCAN+rVV10 single point (20 atoms, 56 k-points): 30 s on 16 vCPUs (AMD EPYC).", "Together these used 14 vCPU-minutes."]}}